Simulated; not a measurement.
{"material": "amorphous SiO₂/largely crystalline HfO₂ with an oxide layer of 75% Mo and 25% Sc", "family": "dipole layers between amorphous silica and largely crystalline hafnia", "design": {"dopant": "Sc", "codopant": "Mo", "share": 75}, "added_cations_1e14_per_cm2": {"Mo": 5.44, "Sc": 1.81}, "method": "Learned potentials made this structure. NEP89 quenched the two films, and PET-MAD relaxed them, and then, with every mass set to 25 u, melted the middle of the stack at 5000 K, held it at 3200 K for 4.5 ps, cooled it to 1400 K in 9 ps and then to 100 K, and relaxed it. r²SCAN at 500 eV (PAW, Γ point, dipole correction) then relaxed it for up to 12 steps, towards 0.12 eV/Å. Atoms tagged 0 stayed where the potentials put them, and those tagged 2 moved as one body. The undoped stacks' and crystalline oxides' values were calculated beforehand in the DFT code, with the same PAW files. A threshold shift is the vacuum step of a blank, which is the same stack with a layer of HfO₂, less this stack's.", "check_against_measurements": "This method missed its check: for six elements, differences between mean shifts were 0.32 V off, where 0.25 was allowed and predicting no change gives 0.44. That supports a large change's direction, and not its size. The other quantities are unchecked. No measured shift was compared for Mo. Measured with Sc alone, in other stacks: −0.05 V for a whole film of its oxide, with fixed charge taken out (Adachi et al., ECS Transactions 11(4), 157, 2007).", "limits": "There is no silicon channel, gate metal or fixed charge, and the layer was put at the interface by hand. The potentials have no explicit long-range electrostatics. PET-MAD's energies favour large dipoles more than r²SCAN's do, so it probably exaggerates differences between layers. The slab's free faces can set its gap. The melt's height is fixed by an assumed volume for each oxide, which the added thickness mostly repeats.", "note": "This is one small glass. Its step scatters from glass to glass by 0.6 to 1.2 V, depending on the layer, so only the mean of many is a prediction. A state's shares are as the DFT code divides it among the atoms, and another division would give other shares.", "zero_of_the_shifts": "The blank only adds HfO₂ to HfO₂, which should shift nothing, yet its vacuum step lies 0.26 ± 0.05 V from that of the stack with no layer, for an unknown cause. So the zero of these shifts is unsure by about that much, and those from the blank were mostly more negative than the measured ones. This layer's mean shift is negative from the blank and positive from the stack with no layer, so the calculation doesn't show which way it moves a threshold.", "threshold_shift_of_all_cells_V": {"mean": -0.142, "standard_error": 0.07, "cells": 127, "mean_from_the_stack_with_no_layer": 0.121}, "r2SCAN": {"vacuum_step_hafnia_less_silica_eV": -2.636, "slab_gap_eV": 2.441, "highest_filled_state_shares": {"O": 0.96, "Si": 0.04, "Hf": 0.0, "Mo": 0.0, "Sc": 0.0}, "lowest_empty_state_shares": {"O": 0.35, "Si": 0.0, "Hf": 0.03, "Mo": 0.6, "Sc": 0.01}, "threshold_shift_V": 1.267, "largest_force_left_eV_per_angstrom": 0.115, "dopants": {"Mo": {"effective_coordination_number": 3.99, "oxygen_bond_angstrom": 1.783, "share_of_its_oxygens_on_Si": 0.25, "share_of_its_oxygens_on_Hf": 0.29}, "Sc": {"effective_coordination_number": 4.36, "oxygen_bond_angstrom": 2.022, "share_of_its_oxygens_on_Si": 0.4, "share_of_its_oxygens_on_Hf": 0.0}}, "Si_O_Si_bridges": 43, "oxygens_on_one_Si": 10, "O_O_bonds": 0}, "structure_from_the_learned_potentials": {"cell_angstrom": [10.5, 10.5, 30.0], "elements": "O O Si O O O O Si Si O O Si O O O Si O O Si Si Si O O Si O O O Si O O Si Si O O O O O Si Si O O O Si Si O O Si O O Si O O O O O O O O O Si O Si Si O O O O Si Si O O Si Hf O O O Hf Hf O O O Hf O Hf O Hf Hf O O Hf Hf O O O O Hf O O O O Hf Hf O Hf Hf O O O O O O O O O Hf Hf Hf Hf O O O O O Hf O O Hf O O O O Hf O O O Hf Hf O O O Hf O O O O O Mo O Mo Mo Sc O O Mo O O O Sc O O O Mo O O O O Mo O O O O O O", "tags": "10001011101011000110110111110011001110110101000100010101111001010000100011221212111121222222212221121212211211221112122212211111111212221122122111111111111111111111111111111", "positions_angstrom": [[7.762, 10.113, 10.302], [0.514, 7.755, 7.904], [7.578, 5.099, 5.942], [5.448, 2.96, 7.296], [1.294, 1.51, 9.385], [6.96, 9.418, 5.725], [7.269, 7.008, 12.03], [8.165, 2.986, 10.864], [2.602, 0.57, 9.311], [1.35, 4.02, 5.358], [8.084, 2.167, 12.235], [0.034, 3.964, 6.342], [9.657, 2.811, 10.226], [10.094, 4.404, 16.412], [3.249, 5.728, 5.588], [6.077, 6.374, 8.196], [7.47, 6.648, 5.368], [10.16, 6.105, 9.881], [10.264, 1.373, 9.847], [3.808, 7.034, 6.352], [2.448, 4.669, 13.034], [7.124, 2.241, 9.834], [5.039, 7.69, 5.523], [8.981, 9.705, 11.263], [2.365, 4.41, 11.409], [10.123, 0.339, 11.099], [2.917, 0.103, 10.818], [6.752, 5.686, 11.23], [6.71, 7.757, 7.629], [0.316, 5.029, 7.534], [6.754, 0.673, 9.644], [2.825, 7.282, 11.945], [4.504, 6.445, 7.726], [2.979, 3.756, 7.429], [9.516, 8.297, 10.781], [3.426, 8.678, 12.476], [10.058, 6.395, 12.676], [4.164, 3.02, 8.253], [10.38, 7.014, 11.234], [7.015, 7.85, 14.498], [4.05, 3.232, 5.105], [2.08, 5.83, 9.063], [5.555, 2.891, 5.69], [7.165, 8.346, 12.937], [9.461, 0.794, 8.536], [3.743, 1.508, 8.662], [9.966, 0.881, 7.007], [5.399, 0.38, 10.5], [0.534, 10.145, 6.694], [2.902, 4.169, 5.838], [2.411, 9.718, 8.433], [6.221, 6.2, 9.787], [6.595, 4.036, 5.178], [3.776, 3.973, 13.675], [0.008, 2.388, 6.73], [5.893, 9.233, 12.522], [6.229, 3.072, 14.178], [5.695, 4.933, 12.211], [1.411, 7.572, 11.239], [0.559, 6.25, 8.545], [9.084, 4.483, 5.776], [5.349, 4.291, 13.666], [1.488, 8.949, 7.348], [4.182, 4.071, 9.537], [8.576, 0.774, 6.196], [6.12, 1.372, 5.515], [6.996, 5.216, 7.478], [7.029, 0.372, 6.451], [3.1, 5.173, 10.138], [2.605, 8.134, 6.462], [6.599, 0.377, 8.075], [6.583, 7.89, 6.005], [1.526, 1.972, 19.311], [2.917, 9.05, 21.215], [6.509, 5.54, 24.887], [1.59, 0.292, 23.081], [4.3, 3.58, 20.722], [2.701, 9.039, 23.362], [2.474, 5.635, 17.619], [9.367, 3.79, 22.882], [3.3, 5.6, 20.98], [1.728, 5.326, 19.54], [4.153, 0.062, 16.134], [9.653, 3.777, 20.813], [4.067, 2.042, 24.851], [1.566, 9.152, 19.477], [0.115, 0.289, 24.468], [4.12, 0.293, 22.887], [9.316, 2.042, 24.842], [2.704, 2.042, 23.371], [7.951, 5.539, 23.359], [9.314, 5.545, 24.838], [6.511, 9.035, 24.887], [2.956, 2.016, 21.28], [1.258, 2.04, 24.895], [5.366, 0.286, 24.472], [4.118, 3.789, 22.887], [0.202, 9.054, 21.008], [6.834, 0.332, 15.256], [6.837, 3.788, 23.08], [4.245, 7.523, 20.628], [5.364, 7.287, 24.465], [5.463, 1.828, 20.541], [5.365, 3.788, 24.472], [7.953, 2.039, 23.364], [1.366, 8.88, 17.376], [2.973, 3.57, 19.29], [1.588, 3.79, 23.081], [8.226, 5.554, 21.192], [8.478, 7.257, 19.223], [9.365, 7.289, 22.876], [6.837, 0.288, 23.077], [7.106, 5.898, 17.15], [9.154, 7.093, 15.736], [7.135, 2.233, 19.305], [0.112, 3.79, 24.47], [7.156, 8.848, 19.406], [2.701, 5.542, 23.365], [1.257, 5.542, 24.889], [9.369, 0.294, 22.88], [3.231, 7.819, 18.911], [4.115, 7.287, 22.881], [6.51, 2.036, 24.891], [4.164, 0.33, 20.793], [8.199, 2.129, 21.184], [0.226, 2.006, 20.925], [9.48, 0.283, 20.749], [5.879, 4.124, 19.611], [0.478, 3.825, 19.194], [5.443, 9.294, 20.511], [0.31, 0.248, 19.186], [0.112, 7.289, 24.462], [8.211, 8.955, 21.221], [1.584, 7.29, 23.07], [4.068, 9.038, 24.837], [7.951, 9.039, 23.357], [7.286, 5.57, 19.254], [7.845, 0.283, 19.46], [6.835, 7.289, 23.07], [1.259, 9.037, 24.887], [9.752, 7.227, 20.817], [9.316, 9.04, 24.832], [4.066, 5.542, 24.842], [8.399, 9.416, 12.776], [1.018, 2.027, 17.28], [3.77, 6.506, 10.855], [9.968, 2.672, 16.601], [6.156, 9.208, 17.652], [5.748, 0.177, 16.656], [2.519, 7.293, 16.965], [10.43, 5.677, 14.483], [4.283, 0.867, 13.094], [0.775, 7.17, 19.364], [4.39, 10.191, 11.918], [9.048, 9.158, 17.561], [2.649, 6.3, 13.224], [8.377, 3.883, 19.241], [7.672, 1.796, 14.056], [9.472, 2.09, 15.005], [1.151, 4.284, 13.876], [0.354, 5.455, 21.14], [7.285, 6.218, 15.392], [2.89, 0.339, 19.249], [5.897, 1.602, 17.768], [8.625, 2.128, 17.617], [8.268, 5.054, 14.584], [10.14, 8.559, 16.368], [5.708, 5.516, 14.782], [7.891, 4.573, 10.962], [10.16, 9.693, 15.132], [5.942, 6.98, 19.781], [3.935, 7.52, 16.104], [1.162, 7.083, 15.721]]}, "structure_after_r2SCAN": {"cell_angstrom": [10.5, 10.5, 30.0], "elements": "O O Si O O O O Si Si O O Si O O O Si O O Si Si Si O O Si O O O Si O O Si Si O O O O O Si Si O O O Si Si O O Si O O Si O O O O O O O O O Si O Si Si O O O O Si Si O O Si Hf O O O Hf Hf O O O Hf O Hf O Hf Hf O O Hf Hf O O O O Hf O O O O Hf Hf O Hf Hf O O O O O O O O O Hf Hf Hf Hf O O O O O Hf O O Hf O O O O Hf O O O Hf Hf O O O Hf O O O O O Mo O Mo Mo Sc O O Mo O O O Sc O O O Mo O O O O Mo O O O O O O", "tags": "10001011101011000110110111110011001110110101000100010101111001010000100011221212111121222222212221121212211211221112122212211111111212221122122111111111111111111111111111111", "positions_angstrom": [[7.733, 10.222, 10.32], [0.514, 7.755, 7.904], [7.578, 5.099, 5.942], [5.448, 2.96, 7.296], [1.29, 1.538, 9.341], [6.96, 9.418, 5.725], [7.236, 7.059, 12.011], [8.166, 3.068, 10.768], [2.585, 0.585, 9.289], [1.35, 4.02, 5.358], [8.039, 2.232, 12.126], [0.034, 3.964, 6.342], [9.667, 2.878, 10.163], [10.044, 4.505, 16.248], [3.249, 5.728, 5.588], [6.077, 6.374, 8.196], [7.47, 6.648, 5.368], [10.16, 6.146, 9.878], [10.264, 1.425, 9.818], [3.808, 7.034, 6.352], [2.418, 4.714, 12.981], [7.127, 2.339, 9.731], [5.039, 7.69, 5.523], [8.981, 9.787, 11.22], [2.339, 4.438, 11.367], [10.114, 0.433, 11.101], [2.89, 0.154, 10.807], [6.749, 5.727, 11.207], [6.71, 7.757, 7.629], [0.316, 5.029, 7.534], [6.734, 0.764, 9.625], [2.828, 7.333, 11.884], [4.504, 6.445, 7.726], [2.979, 3.756, 7.429], [9.526, 8.405, 10.668], [3.454, 8.714, 12.424], [10.032, 6.554, 12.608], [4.164, 3.02, 8.253], [10.386, 7.134, 11.162], [6.956, 7.968, 14.442], [4.05, 3.232, 5.105], [2.08, 5.844, 9.043], [5.555, 2.891, 5.69], [7.146, 8.431, 12.868], [9.461, 0.794, 8.536], [3.743, 1.508, 8.662], [9.966, 0.881, 7.007], [5.388, 0.545, 10.522], [0.534, 10.145, 6.694], [2.902, 4.169, 5.838], [2.411, 9.718, 8.433], [6.201, 6.229, 9.781], [6.595, 4.036, 5.178], [3.741, 4.016, 13.628], [0.008, 2.388, 6.73], [5.902, 9.333, 12.456], [6.204, 3.133, 14.143], [5.684, 4.946, 12.151], [1.422, 7.67, 11.177], [0.559, 6.25, 8.545], [9.084, 4.483, 5.776], [5.313, 4.333, 13.605], [1.488, 8.949, 7.348], [4.186, 4.075, 9.532], [8.576, 0.774, 6.196], [6.12, 1.372, 5.515], [6.996, 5.216, 7.478], [7.029, 0.372, 6.451], [3.1, 5.184, 10.108], [2.605, 8.134, 6.462], [6.599, 0.377, 8.075], [6.583, 7.89, 6.005], [1.506, 2.096, 19.087], [2.891, 9.184, 20.994], [6.502, 5.671, 24.657], [1.583, 0.423, 22.851], [4.273, 3.708, 20.49], [2.694, 9.17, 23.133], [2.464, 5.759, 17.404], [9.36, 3.921, 22.652], [3.274, 5.724, 20.76], [1.705, 5.45, 19.316], [4.083, 0.092, 15.966], [9.627, 3.907, 20.578], [4.06, 2.173, 24.621], [1.546, 9.274, 19.251], [0.108, 0.419, 24.238], [4.113, 0.423, 22.657], [9.309, 2.172, 24.612], [2.697, 2.172, 23.142], [7.944, 5.67, 23.129], [9.307, 5.675, 24.608], [6.504, 9.166, 24.657], [2.934, 2.142, 21.054], [1.251, 2.171, 24.665], [5.359, 0.417, 24.242], [4.111, 3.92, 22.658], [0.184, 9.175, 20.778], [6.752, 0.392, 15.058], [6.83, 3.918, 22.85], [4.222, 7.653, 20.406], [5.358, 7.418, 24.235], [5.43, 1.956, 20.304], [5.358, 3.919, 24.243], [7.946, 2.17, 23.135], [1.355, 8.989, 17.163], [2.954, 3.691, 19.064], [1.581, 3.921, 22.852], [8.219, 5.678, 20.972], [8.448, 7.387, 19.006], [9.358, 7.419, 22.646], [6.83, 0.419, 22.848], [7.092, 5.988, 16.988], [9.129, 7.201, 15.596], [7.103, 2.356, 19.066], [0.106, 3.92, 24.24], [7.122, 8.97, 19.2], [2.694, 5.672, 23.135], [1.25, 5.673, 24.659], [9.362, 0.424, 22.65], [3.206, 7.929, 18.701], [4.108, 7.418, 22.651], [6.503, 2.167, 24.661], [4.139, 0.463, 20.563], [8.18, 2.264, 20.958], [0.203, 2.134, 20.697], [9.462, 0.411, 20.518], [5.855, 4.251, 19.403], [0.46, 3.952, 18.97], [5.411, 9.422, 20.292], [0.289, 0.372, 18.967], [0.105, 7.42, 24.232], [8.198, 9.083, 21.002], [1.577, 7.421, 22.84], [4.06, 9.168, 24.607], [7.944, 9.169, 23.127], [7.253, 5.692, 19.036], [7.812, 0.409, 19.265], [6.828, 7.42, 22.84], [1.252, 9.167, 24.657], [9.73, 7.351, 20.582], [9.31, 9.171, 24.603], [4.059, 5.673, 24.613], [8.423, 9.443, 12.728], [0.991, 2.13, 17.07], [3.763, 6.526, 10.816], [9.944, 2.771, 16.386], [6.125, 9.306, 17.457], [5.679, 0.263, 16.462], [2.489, 7.406, 16.73], [10.38, 5.761, 14.356], [4.23, 0.91, 13.112], [0.737, 7.288, 19.128], [4.368, 10.277, 11.896], [9.032, 9.325, 17.344], [2.625, 6.344, 13.156], [8.351, 4.008, 19.008], [7.644, 1.867, 13.927], [9.482, 2.186, 14.79], [1.108, 4.35, 13.815], [0.342, 5.582, 20.915], [7.254, 6.306, 15.229], [2.87, 0.46, 19.024], [5.841, 1.699, 17.562], [8.582, 2.228, 17.383], [8.236, 5.165, 14.39], [10.112, 8.679, 16.166], [5.668, 5.59, 14.679], [7.918, 4.651, 10.931], [10.158, 9.794, 14.917], [5.925, 7.1, 19.607], [3.909, 7.637, 15.881], [1.145, 7.195, 15.504]]}, "run_times": ["melt and quench of 2 cells with the learned potential PET-MAD, 64 runs (173 atoms): 3,276 to 6,754 s each on 4 vCPUs (AMD EPYC).", "r²SCAN relaxation, 128 runs (173 atoms): 110 to 1,056 s each on 16 vCPUs (AMD EPYC, Intel Xeon).", "HSE06 single point, 4 runs (173 atoms): 512 to 878 s each on 16 vCPUs (AMD EPYC, Intel Xeon)."]}